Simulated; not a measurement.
{"formula": "PdO", "space_group": "P4_2/mmc", "property": "electron–phonon coupling and superconductivity", "method": {"name": "An attempt at harmonic phonons and their coupling to the electrons by linear response in r²SCAN, without spin–orbit coupling, and then at the isotropic Eliashberg equations, with an assumed μ* of 0.13, the conventional value (arXiv:cond-mat/9604124), which we take at the phonons' root mean square energy", "program": "dft"}, "notes": ["The DFT code relaxed the crystal again in r²SCAN, where its volume is the same. Linear response gave its harmonic phonons and their coupling to the electrons, on a mesh that stands for a supercell 12 Å wide. The electrons' smearing of 0.4 eV, with which the phonons were calculated, can hide a weak charge-density wave. For the sums over the Fermi surface, the phonons and their coupling were interpolated onto a much denser mesh."], "caution": "Some of these results are doubtful; see the notes after them.", "values": {"electron_phonon_coupling_lambda": null, "superconducting_temperature_K": null}, "structure": {"cell": {"a": 3.054, "c": 5.365}, "sites": [["Pd", "2c", 0, 0.5, 0], ["O", "2e", 0, 0, 0.25]], "relaxed_in": "r²SCAN", "starting_structure": "a measured one from the Crystallography Open Database"}, "ground_state": {"method": "r²SCAN", "program": "dft", "energy_above_hull_meV_per_atom": 0, "magnetic_order": "none"}, "notes_on_the_results": {"notes": ["No value is given. It is a semimetal or a poor metal, with a plasma energy of 1.3 eV in r²SCAN, whose few carriers depend too much on the functional and the mesh.", "The run's numbers follow all the same. They may be far off.", "Coupling: λ = 0.05, with 0.14 states per eV per atom at r²SCAN's Fermi level. The density of states is averaged over much less than 0.1 eV, and a mean over that range differs from it. The phonons that couple have a logarithmic mean of 13.9 meV and a root mean square of 30.2 meV, so λ⟨ω²⟩ = 47 meV². That product goes inversely as the mass of the atoms that move, so it weighs light atoms most, and compares the strength of scattering only between crystals of like masses. The highest phonon is 78.9 meV.", "Phonons under 13.9 meV give half of λ. By wavevector, the 9% of the zone that couples most strongly gives half. The three lowest of the 12 branches give 67%. By the atoms that move, Pd gives 0.04 and O gives 0.01.", "Transition: the isotropic Eliashberg equations give none down to 0.1 K with an assumed repulsion of μ* = 0.13, or even 0.10.", "The coupling makes the electrons 1 + λ = 1.05 times as heavy, and with that their heat capacity over the temperature is γ = 0.72 mJ/(mol K²) per formula unit. The bands alone give a plasma energy of E = 1.3 eV and a Fermi speed of v = 0.24 × 10⁶ m/s, in the mean over directions. With no isotropic transition, no gap, penetration depth or coherence length is given.", "With an eighth of the points on the mesh for the Fermi surface, λ comes out 19% higher. The density of states on the mesh for the Fermi surface is 4% below the converged one, so λ is probably about as much too low. The figure that is given for the states at the Fermi level is the converged one, and not the mesh's. The phonons' own mesh wasn't refined.", "The remaining notes are on the crystal's structure and ground state.", "The ground state's bands, in r²SCAN, touch or overlap only slightly, and that functional can close a real gap."], "on_the_method": {"known_error": "In our tests on 39 superconductors it gave 0.3 to 5.5 times the measured transition temperature, and typically 1.3 times, on 20 its λ was typically 1.5 times the value inferred from experiment, and a few metals that hardly superconduct, or don't, got transitions of up to 12 K. Those runs had passed the checks that this one failed."}}, "run_times": {"this_property": ["r²SCAN single point (4 atoms, 192 k-points): 4 s on 4 vCPUs (AMD EPYC).", "r²SCAN relaxation (4 atoms, 720 k-points, 4 steps): 8 s on 4 vCPUs (AMD EPYC).", "r²SCAN relaxation (4 atoms, 4,096 k-points, 4 steps): 7 s on 16 vCPUs (AMD EPYC).", "r²SCAN DFPT electron–phonon coupling with its ground state, Boltzmann resistivity and Eliashberg equations (4 atoms, 864 k-points, 32-point q-mesh, 10,976-point fine k- and q-mesh): 33 min on 16 vCPUs (AMD EPYC).", "Together these used 8.8 vCPU-hours."]}}